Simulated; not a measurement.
{"formula": "HfNbV", "space_group": "Imma", "property": "magnetocrystalline anisotropy and orbital moments", "method": {"name": "r²SCAN with spin–orbit coupling, in the projected form, by second variation, summed by tetrahedra, without the spins' canting", "program": "dft", "known_error": "On 20 ferromagnetic metals in our tests, given their measured structures and orders, it had the measured easy direction for 16 and the anisotropy constant within a factor of two for 10, but another order can reverse its sign. r²SCAN has no unique form for spins that can tilt. On 60 random magnets with small cells, in the DFT code but with smearing, older PAW data and coarser k-meshes, the spin–orbit part in its multicollinear form, which we trust less, differed from the projected form's by a median of 21%, and had the other sign for 6."}, "notes": ["With so heavy an element, second variation can be a third off a self-consistent result.", "The anisotropy is for 0 K, and includes the dipolar energy. We haven't tested the orbital moments against measurements.", "The remaining notes are on the crystal's structure and ground state.", "r²SCAN can give a metal moments that are too large, or that the real one lacks, and can choose the wrong order."], "caution": "The crystal's structure or ground state is in some doubt; see the notes after the results.", "values": {"anisotropy_constant_MJ_per_m3": 1.79, "anisotropy_energy_meV_per_magnetic_atom": 0.61, "easy_axis": "a", "hard_axis": "c", "direction_is_clear_of_the_k_point_error": true, "orbital_moments_μB": {"spins along a": {"V": -0.065}, "spins along b": {"V": -0.042}}}, "structure": {"cell": {"a": 5.499, "b": 5.475, "c": 7.289}, "sites": [["Hf", "4e", 0, 0.25, 0.6182], ["Nb", "4a", 0, 0, 0], ["V", "4c", 0.25, 0.25, 0.25]], "relaxed_in": "r²SCAN", "starting_structure": "a calculated one from the Alexandria database"}, "ground_state": {"method": "r²SCAN", "program": "dft", "energy_above_hull_meV_per_atom": 66, "magnetic_order": "antiferromagnetic"}, "notes_on_the_results": {"notes": ["In the calculated order, spins are opposed in all of the V–V pairs at 2.75 Å. The real crystal's pattern can be another.", "Spin–orbit coupling is added to the collinear state by second variation. In r²SCAN the spin moments within atomic spheres are V ±1.25 μB.", "The easiest direction is a. Spins along b cost 0.61 meV per magnetic atom more, and along c, the hardest, 0.66. The barrier between the first two is K = 1.79 MJ/m³, to within about 0.12 from the k-points and how they are summed.", "In meV per magnetic atom, the energy along b less that along a is made of +0.55 from spin–orbit coupling in second variation with smearing, +0.08 from removing the smearing and −0.02 from the dipolar fields between the atoms (without a sample's shape). Half the change in each element's spin–orbit energy is Hf +0.59, Nb −0.04, V −0.02. That splits what two elements cause together equally between them, and would add up to the first part if second order were exact.", "Orbital moments are means over a site's atoms, projected on orthogonalised (Löwdin) atomic orbitals, in second variation, and positive where parallel to the atom's spin.", "The dipolar part is summed over the spin density of the run without spin–orbit coupling. It leaves out each atom's field on itself, taking an atom to be all the points that lie nearest to it.", "In its projected form, r²SCAN sees the spin density only along the direction that is being tested, so a tilt of the spins away from that direction has no exchange field. Symmetry lets the spins cant when they lie along some of these directions. The projected form leaves out the energy of that canting, which can exceed the whole anisotropy, and reverse its sign.", "The finest k-mesh has 6,615 points. The directions' energies are summed on it by tetrahedra, which have no smearing but converge more slowly with the k-mesh. The density, the spin and orbital moments and the elements' shares have a Gaussian smearing of 0.1 eV. The PAW data and the cutoff, of 429 eV, are the defaults of the DFT code.", "The remaining notes are on the crystal's structure and ground state.", "Against the structure on which the magnetic orders were first compared, the lowest one's relaxation strains the crystal by up to 2.9%."]}, "run_times": {"this_property": ["r²SCAN single point (12 atoms, 245 k-points, spin-polarised): 30 s on 8 vCPUs (Intel Xeon).", "NumPy and SciPy, dipolar sum over the spin density: 4 s on 8 vCPUs (Intel Xeon).", "r²SCAN single point with force-theorem magnetic anisotropy, continued from the converged state, 2 runs (12 atoms, 245 k-points, spin-polarised): 6.2 min (1,960-point k-mesh for the non-self-consistent bands) and 13 min (6,615-point k-mesh for the non-self-consistent bands) on 8 vCPUs (Intel Xeon).", "Together these used 2.7 vCPU-hours."]}}